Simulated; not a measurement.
{"property": "formation energy and charge levels of a defect in a 2D semiconductor or insulator", "host": "monolayer PtS₂ (1T)", "formula": "PtS2", "defect": "Bi on a site of S", "symbol": "Bi_S", "series": ["Atoms on a site of S, in monolayer PtS₂, with what is put in changing", "Monolayers with Bi on the site of an anion, with the host changing"], "method": "Plane-wave PAW DFT in our DFT code, on a free-standing monolayer that repeats only in its plane, with no symmetry and no vibrations. r²SCAN+rVV10 made 66 rough relaxations in a cell of 36 sites at one k-point, from different sites, remade bonds, random moves and net spins, and from the lowest neutral shapes among 120 relaxations in a learned potential. The search had no starts from the learned potential PET-MAD. In 3,051 other cases its starts gave a neutral form over 0.1 eV (4% of a typical gap) below the other first starts' in 1.0%, and such a form of another defect in 2.4%. That test covered only neutral states. r²SCAN+rVV10 relaxed the lowest few at each charge in the main cell of 75 sites at Γ, and HSE06, which has no dispersion here, relaxed the lowest few of those, and each charge's shape at the next. r²SCAN+rVV10 also tried HSE06's lowest. rev-vdW-DF2 relaxed only r²SCAN+rVV10's lowest, or failing that HSE06's. Each of these three functionals has its own lattice, which is held. Forces were brought under 0.025 eV/Å. The charges from −2 to +2 were tried. The screened hybrid is a single point on HSE06's structure. It is r²SCAN with a share of exact exchange that follows the sheet's calculated screening, from 7% at short range to 100% at long range. Spin–orbit coupling is only in the values that name it, which are single points with any moment along the normal. Each listed charge's lowest state in the main cell was tested by our DFT code's search for lower electronic states. A charged cell is corrected to a lone defect by our own form of the dielectric-slab correction (after Komsa and others, Phys. Rev. X 4, 031044), with r²SCAN+rVV10's static polarisabilities and the far atoms' potentials. The large cell has 192 sites.", "lab_check_and_known_error": "This kind missed its lab check for levels, sites and ionisation energies, and passed it for the type of doping. The levels were measured by tunnelling in Mo and W dichalcogenides on substrates, while these sheets are free, and are themselves uncertain by 0.1 to 0.35 eV. With spin–orbit shifts added, HSE06's one-electron levels missed 21 measured depths by 0.30 eV on average (14% of the gap, against a mark of 10%), mostly by being shallower, and ordered 87% of clearly different pairs rightly. Its charge transition levels missed 12 by 0.29 eV (15%), the screened hybrid's by 0.27 (14%), and both ordered only 55% rightly. HSE06 had the measured type of doping in 24 of 26 cases, and the site, shape or spin in 10 of 14, some of them measured on thicker crystals, and two hosts' ionisation energies missed by 3% on average. Before doubtful measurements were set aside those were 25 of 29, 10 of 15 and, for three hosts, 6%. No formation energy was checked against a measurement. In r²SCAN+rVV10, and mostly in Mo and W dichalcogenides, a cell about twice as large moved formation energies and levels by 0.02 eV on average (under 1% of the mean energy or gap), though a shallow carrier's can move by 0.2. In that functional VASP repeated 49 formation energies to 0.02 eV on average (0.7% of their mean size), and 99 levels to under 0.01 eV (0.3% of the gap). In 59 cases from across this kind, a search with three times the starts found an HSE06 state that was over 0.1 eV lower (4% of a typical gap) at 10 of 195 charges, by up to 0.85 eV, though at none in a Mo or W dichalcogenide.", "definitions": "A defect counts as named while its guests stay near their sites and no other atom leaves its own by most of a bond. Other defects of the same atoms, such as swaps, weren't searched in full. Charge transition levels are thermodynamic, between the lowest shapes and spins found at each charge, and include the weakly screened energy of charging a sheet in vacuum. Of the band gaps, only the screened hybrid's and G₀W₀'s have that energy too, so a level just beyond another method's edge (a negative depth) can be inside a free sheet's gap. The screened hybrid's depths can be a few tenths of an eV too large, as its gap is mostly wider than G₀W₀'s and lacks spin–orbit coupling. A substrate or a dielectric would narrow the gap, and make donors and acceptors shallower. A carrier spreads over the cell if its mean weight on the outer half of the atoms is over 60% of that on all. A charge that is only such a carrier isn't counted, and a method that doesn't hold a charge has no value for its levels. A defect that is positive at mid-gap acts as a donor, and one that is negative as an acceptor, while a neutral one may still be a deep trap. There two charges are given where a level lies within 0.1 eV, and a neutral defect's spread carrier counts as given up. The screening length is 2π times the in-plane polarisability. One-electron levels are Kohn–Sham eigenvalues above that method's valence band, aligned by the far atoms with no charge correction. They're among the ten bands on either side of the last filled one, less those that spread over the cell. Without spin or spin–orbit coupling each holds two electrons. HSE06's solid reservoirs have r²SCAN+rVV10's cells, which are scaled to its own minimum unless they hold layers, chains or molecules. In a limit that is rich in one of the host's elements, the monolayer sets the other's, and no further compound is considered. A method in which the monolayer is unstable against its elements has no such limits. Heights count from the bent sheet, and nearest atoms are in Å from the defect's middle, with z along the normal. Moments are Hirshfeld's. A small v is a vacancy.", "notes": ["HSE06 suits metals poorly, so its formation energies that rest on metallic Pt are less sure, though the levels don't rest on that. In HSE06, r²SCAN+rVV10 and rev-vdW-DF2 that metal has a cohesion of about 4.9, 6.1 and 5.9 eV an atom.", "Bi_S(+1) has another spin within 0.05 eV in HSE06, so its spin is undecided.", "Bi_S(+1) ended with other moments in r²SCAN+rVV10 with spin–orbit coupling than it started with.", "In HSE06 the level to the charge +2 lies well inside the valence band, and isn't listed.", "At the charge -2, r²SCAN+rVV10 didn't hold a further electron at the defect."], "host_values": {"lattice_constants_Å": {"HSE06": [3.525], "r²SCAN+rVV10": [3.524], "rev-vdW-DF2": [3.551]}, "bonds_in_HSE06_Å": {"Pt–S": [2.38]}, "band_gap_eV": {"HSE06": 2.69, "screened hybrid": 3.16, "r²SCAN+rVV10": 2.06, "rev-vdW-DF2": 1.76, "r²SCAN+rVV10 with spin–orbit coupling": 2.02, "G₀W₀ from r²SCAN, on HSE06's structure": 3.03}, "valence_band_from_the_vacuum_eV": {"HSE06": -7.02, "screened hybrid": -7.26, "r²SCAN+rVV10": -6.68, "rev-vdW-DF2": -6.56, "r²SCAN+rVV10 with spin–orbit coupling": -6.6}, "static_screening_length_in_r²SCAN+rVV10_Å": 37.1, "carriers_trapped_by_the_perfect_sheet": {"about": "In the same cells and methods, the sheet with no defect was searched for a pair of holes or of electrons that traps itself, from joined atoms and broken bonds, and in HSE06 for a single carrier, from a few distortions. A positive depth means that they are lower trapped than in the band, and a negative one that the state is metastable. No barrier to trapping was calculated, and none of this was checked against a measurement.", "states": [{"carriers": "an electron", "structure_in_HSE06": "No bond is made or broken. The largest moment is 0.37 μB, on Pt.", "transition": "(0/-1)", "below_the_conduction_band_eV": {"HSE06": -0.29, "screened hybrid": 0.0}}, {"carriers": "a hole", "structure_in_HSE06": "No bond is made or broken. The largest moment is 0.27 μB, on S.", "transition": "(+1/0)", "above_the_valence_band_eV": {"HSE06": -0.38}}]}, "formation_energy_eV_per_formula_unit": {"HSE06": -1.43, "r²SCAN+rVV10": -1.1, "rev-vdW-DF2": -0.99}}, "formation_energy_when_neutral_eV": {"from solid Bi (R-3m) and α-S": {"HSE06": 1.47, "r²SCAN+rVV10": 1.41, "rev-vdW-DF2": 1.31, "r²SCAN+rVV10 in the large cell": 1.4}, "on the two limits": "They are lower bounds, since a guest's own compounds with the host's elements may form first, which can raise them by several eV.", "Pt-rich, with Bi from solid Bi (R-3m)": {"HSE06": 0.75, "r²SCAN+rVV10": 0.86, "rev-vdW-DF2": 0.81}, "S-rich, with Bi from solid Bi (R-3m)": {"HSE06": 1.47, "r²SCAN+rVV10": 1.41, "rev-vdW-DF2": 1.31}}, "charge_with_the_Fermi_level_at_mid_gap": {"HSE06": "0 or -1", "screened hybrid": "0 or -1", "r²SCAN+rVV10": "0", "rev-vdW-DF2": "0"}, "charges_stable_within_the_gap": {"HSE06": [1, 0, -1], "screened hybrid": [1, 0, -1]}, "charge_transition_levels": [{"transition": "(+1/0)", "from_the_vacuum_eV": {"HSE06": -6.55, "screened hybrid": -6.52, "r²SCAN+rVV10": -6.45, "rev-vdW-DF2": -6.44, "r²SCAN+rVV10 with spin–orbit coupling": -6.35, "r²SCAN+rVV10 in the large cell": -6.48}, "above_the_valence_band_eV": {"HSE06": 0.47, "screened hybrid": 0.75, "r²SCAN+rVV10": 0.23, "rev-vdW-DF2": 0.12, "r²SCAN+rVV10 with spin–orbit coupling": 0.25, "r²SCAN+rVV10 in the large cell": 0.2}, "below_the_conduction_band_eV": {"HSE06": 2.22, "screened hybrid": 2.42, "r²SCAN+rVV10": 1.83, "rev-vdW-DF2": 1.64, "r²SCAN+rVV10 with spin–orbit coupling": 1.77, "r²SCAN+rVV10 in the large cell": 1.86}}, {"transition": "(0/-1)", "from_the_vacuum_eV": {"HSE06": -5.69, "screened hybrid": -5.64, "r²SCAN+rVV10": -5.54, "rev-vdW-DF2": -5.54, "r²SCAN+rVV10 with spin–orbit coupling": -5.39, "r²SCAN+rVV10 in the large cell": -5.58}, "above_the_valence_band_eV": {"HSE06": 1.33, "screened hybrid": 1.62, "r²SCAN+rVV10": 1.14, "rev-vdW-DF2": 1.02, "r²SCAN+rVV10 with spin–orbit coupling": 1.21, "r²SCAN+rVV10 in the large cell": 1.1}, "below_the_conduction_band_eV": {"HSE06": 1.36, "screened hybrid": 1.54, "r²SCAN+rVV10": 0.92, "rev-vdW-DF2": 0.74, "r²SCAN+rVV10 with spin–orbit coupling": 0.81, "r²SCAN+rVV10 in the large cell": 0.97}}], "agreement_of_the_methods": "HSE06, r²SCAN+rVV10 and rev-vdW-DF2 agree on the sign of the formation energy from the elements, and span 0.16 eV, or 11% of the largest. HSE06, screened hybrid, r²SCAN+rVV10 and rev-vdW-DF2 agree on its charge at mid-gap, though a level lies close to there. From the vacuum, the 4 functionals' (+1/0) levels span 0.11 eV, or 4% of HSE06's gap. From the vacuum, the 4 functionals' (0/-1) levels span 0.15 eV, or 6% of HSE06's gap.", "states": [{"charge": 1, "method": "HSE06", "net_spin_μB": 2, "structure": "One Bi lies 0.66 Å outwards from a site of S, with 3 Pt at 2.77 Å.", "largest_moments_μB": ["Bi 0.40", "S 0.23", "S 0.23", "S 0.23", "Pt 0.12", "Pt 0.12", "Pt 0.12"], "Bader_charges_e": ["Bi +0.88"], "one_electron_levels_in_the_gap_eV": {"HSE06": ["0.27 (×2): up, filled, 59% on S, 26% on Pt, 15% on Bi", "2.45 (×2): up, empty, 45% on S, 35% on Pt, 20% on Bi", "0.09: down, filled, 66% on S, 18% on Bi, 16% on Pt", "1.12 (×2): down, empty, 52% on S, 27% on Pt, 21% on Bi"], "r²SCAN+rVV10 with spin–orbit coupling": ["0.30 (×2): filled", "0.61 (×2): empty", "1.75 (×2): empty"]}, "charge_correction_eV": 0.86, "nearest_atoms": ["Bi 0.00 0.00 1.90", "Pt 0.00 -2.03 0.01", "Pt -1.76 1.02 0.01", "Pt 1.76 1.02 0.01", "S 1.75 -1.01 -1.20", "S 0.00 2.02 -1.20", "S -1.74 -1.01 -1.21", "S -1.76 3.05 1.24", "S 1.77 -3.05 1.24", "S 3.52 0.00 1.24", "S 1.76 3.05 1.24", "S -3.52 -0.01 1.24", "S -1.77 -3.05 1.24"], "next_states_found": [{"higher_by_eV": {"HSE06": 0.04}, "net_spin_μB": 0, "structure": "One Bi lies 0.67 Å outwards and 0.15 Å sideways from a site of S, with 3 Pt at 2.68 and 2.83 (×2) Å."}, {"higher_by_eV": {"HSE06": 0.1}, "net_spin_μB": 0, "structure": "One Bi lies 0.66 Å outwards from a site of S, with 3 Pt at 2.76 (×2) and 2.78 Å. Its moments are opposed (a broken-symmetry state), so this isn't a true gap between multiplets."}]}, {"charge": 0, "method": "HSE06", "net_spin_μB": 1, "structure": "One Bi lies 0.57 Å outwards and 0.06 Å sideways from a site of S, with 3 Pt at 2.68 and 2.76 (×2) Å.", "largest_moments_μB": ["S 0.19", "S 0.18", "Bi 0.16", "Pt 0.10", "Pt 0.09"], "Bader_charges_e": ["Bi +0.81"], "one_electron_levels_in_the_gap_eV": {"HSE06": ["0.02: up, filled, 69% on S, 18% on Pt, 13% on Bi", "0.46: up, filled, 59% on S, 27% on Pt, 14% on Bi", "0.54: up, filled, 61% on S, 23% on Pt, 16% on Bi", "2.62: up, empty, 48% on S, 36% on Pt, 17% on Bi", "0.25: down, filled, 63% on S, 20% on Bi, 17% on Pt", "0.62: down, filled, 60% on S, 24% on Pt, 17% on Bi", "1.21: down, empty, 53% on S, 29% on Pt, 18% on Bi"], "r²SCAN+rVV10 with spin–orbit coupling": ["0.03 (×2): filled", "0.40: filled", "0.47: filled", "0.59: filled", "0.87: empty", "1.93: empty"]}, "nearest_atoms": ["Bi 0.00 0.00 1.84", "Pt -1.76 1.13 0.04", "Pt 1.75 1.13 0.04", "Pt 0.00 -2.04 0.11", "S 1.70 -0.94 -1.10", "S -1.71 -0.94 -1.10", "S 0.00 2.11 -1.19", "S 3.51 0.08 1.27", "S -3.51 0.08 1.27", "S -1.77 3.17 1.23", "S 1.76 3.17 1.23", "S 1.78 -3.06 1.27", "S -1.78 -3.06 1.27"]}, {"charge": -1, "method": "HSE06", "net_spin_μB": 0, "structure": "One Bi lies 0.49 Å outwards from a site of S, with 3 Pt at 2.70 Å.", "Bader_charges_e": ["Bi +0.77"], "one_electron_levels_in_the_gap_eV": {"HSE06": ["0.05 (×2): filled, 72% on S, 27% on Pt", "0.40: filled, 61% on S, 21% on Bi, 18% on Pt", "0.69 (×2): filled, 61% on S, 25% on Pt, 14% on Bi"], "r²SCAN+rVV10 with spin–orbit coupling": ["0.11 (×2): filled", "0.16 (×2): filled", "0.63 (×2): filled", "0.81 (×2): filled"]}, "charge_correction_eV": 0.75, "nearest_atoms": ["Bi 0.00 0.00 1.78", "Pt 0.00 -2.10 0.09", "Pt -1.82 1.05 0.09", "Pt 1.82 1.05 0.09", "S 1.72 -0.99 -1.07", "S 0.00 1.99 -1.07", "S -1.72 -0.99 -1.07", "S 1.78 -3.11 1.26", "S -1.80 3.10 1.26", "S 3.59 0.01 1.26", "S 1.80 3.10 1.26", "S -1.78 -3.11 1.26", "S -3.59 0.01 1.26"]}], "lowest_neutral_shapes_of_the_search": [{"method": "r²SCAN+rVV10, roughly, in the small cell", "above_the_lowest_eV": 0.0, "net_spin_μB": 1, "structure": "One Bi lies 0.55 Å outwards from a site of S, with 3 Pt at 2.69, 2.74 and 2.76 Å."}, {"method": "r²SCAN+rVV10, roughly, in the small cell", "above_the_lowest_eV": 1.22, "net_spin_μB": 1, "structure": "One Pt lies 1.23 Å along the normal and 0.30 Å sideways from a site of Pt, with 3 S at 2.25 (×2) and 2.33 Å and 1 Bi at 2.68 Å. From it, that site's other neighbours are 2 S at 3.56 and 3.59 Å. One Bi lies 0.15 Å outwards and 1.17 Å sideways from a site of S, with 3 Pt at 2.68 and 3.09 (×2) Å and 2 S at 2.75 Å. Those two sites are 2.38 Å apart."}], "run_times": ["r²SCAN+rVV10 single point in our DFT code (36 atoms): 13 s on 4 vCPUs (AMD EPYC).", "r²SCAN+rVV10 rough relaxations of the search, up to eight in turn, in our DFT code, 16 runs (36 atoms): 44 to 1,460 s each on 4 vCPUs (AMD EPYC 9755).", "relaxations with a learned potential, and not DFT (36 atoms): 4 s on one shared H100.", "r²SCAN+rVV10 single point in our DFT code, 6 runs (75 atoms): 23 to 138 s each on 16 vCPUs (AMD EPYC, AMD EPYC 9755).", "r²SCAN+rVV10 relaxation in our DFT code, 7 runs (75 atoms): 79 to 507 s each on 16 vCPUs (AMD EPYC 9755, Intel Xeon 6975P-C).", "HSE06 single point in our DFT code (75 atoms): 12 s on one H200.", "HSE06 relaxation in our DFT code, 8 runs (75 atoms): 12 to 34 s each on one H100.", "HSE06 search for a lower electronic state in our DFT code, 6 runs (75 atoms): 20 to 34 s each on one H100.", "r²SCAN+rVV10 search for a lower electronic state in our DFT code, 5 runs (75 atoms): 180 to 1,003 s each on 16 vCPUs (AMD EPYC 9755, Intel Xeon 6975P-C).", "screened hybrid single point in our DFT code (75 atoms): 20 s on one H200.", "screened hybrid single point with a search for a lower electronic state in our DFT code, 4 runs (75 atoms): 31 to 72 s each on one H100.", "rev-vdW-DF2 single point in our DFT code (75 atoms): 12 s on 16 vCPUs (AMD EPYC).", "rev-vdW-DF2 relaxation with a search for a lower electronic state in our DFT code, 4 runs (75 atoms): 63 to 154 s each on 16 vCPUs (AMD EPYC 9755).", "r²SCAN+rVV10 spin–orbit single point in our DFT code (75 atoms): 12 s on one H200.", "r²SCAN+rVV10 spin–orbit single point with a search for a lower electronic state in our DFT code, 4 runs (75 atoms): 14 to 33 s each on one H100.", "r²SCAN+rVV10 single point in our DFT code (192 atoms): 13 s on one H200.", "r²SCAN+rVV10 relaxation in our DFT code, 4 runs (192 atoms): 20 to 30 s each on one H100."]}